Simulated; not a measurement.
{"formula": "Bi2Te3", "space_group": "C2/m", "property": "effective masses", "method": {"name": "HSE06 with spin–orbit coupling and without phonons, as the bare bands' conductivity masses, averaged over each edge's carriers at 300 K", "program": "dft"}, "notes": ["Coordinates of k are in the reciprocal axes of the conventional cell.", "The remaining notes are on the crystal's structure and ground state.", "Without spin–orbit coupling, the gap in r²SCAN+rVV10 of a compound of Pb, Bi or Po can be far wider than the real one, as it is in PbTe and Bi₂Te₃.", "With spin–orbit coupling a gap in r²SCAN+rVV10 is usually too narrow, so it needn't be nearer the real one than the gap without."], "caution": "Some of these results are doubtful; see the notes after them.", "structure": {"cell": {"a": 15.744, "b": 4.322, "c": 10.213, "beta": 94.43}, "sites": [["Bi", "4i", 0.0222, 0, 0.2892], ["Bi", "4i", 0.232, 0, 0.6937], ["Te", "4i", 0.1734, 0, 0.1362], ["Te", "4i", 0.3641, 0, 0.5046], ["Te", "4i", 0.4287, 0, 0.1385]], "relaxed_in": "r²SCAN+rVV10", "starting_structure": "a calculated one from the Materials Cloud three-dimensional crystals database, as copied in the data set Massive Atomic Diversity"}, "values": {"electron_mass_mₑ": 0.13, "electron_mass_in_the_lightest_direction_mₑ": 0.084, "electron_mass_in_the_heaviest_direction_mₑ": 0.33, "electron_density_of_states_mass_mₑ": 0.35, "effective_density_of_conduction_states_at_300_K_per_cm3": 5.1e+18, "hole_mass_mₑ": 0.21, "hole_mass_in_the_lightest_direction_mₑ": 0.14, "hole_mass_in_the_heaviest_direction_mₑ": 0.33, "hole_density_of_states_mass_mₑ": 0.48, "effective_density_of_valence_states_at_300_K_per_cm3": 8.4e+18}, "measured": ["Measured on Bi2Te3 (tetradymite, R-3m): electron mass 0.58 m_e (density-of-states).", "Measured on Bi2Te3 (R-3m): hole mass 0.21 m_e (300 K)."], "ground_state": {"method": "r²SCAN+rVV10", "program": "dft", "energy_above_hull_meV_per_atom": 66, "magnetic_order": "none"}, "notes_on_the_results": {"notes": ["Electrons at 300 K, from the DFT code's levels in HSE06, with spin–orbit coupling. The sums are on a k-mesh of 36,288 points, which is filled where there are carriers. HSE06's levels were found at 206 distinct points, and give a gap of 0.14 eV. Of the electrons, 61% lie in two valleys near k = (0.05, 0, 0.13) and 39% in two valleys near k = (0.8, 0, −0.15), at the same level.", "Over all their valleys, the conductivity mass is 0.084 mₑ along b, 0.13 at 3° from a and 0.33 at 3° from the normal to the ab plane, with a harmonic mean of 0.13. The density-of-states mass is 0.35 mₑ, and so the complexity factor is 4.2, which is that mass over the conductivity mass's harmonic mean in all three directions, both unrounded, to the power 3/2. Among the calculated states within 0.1 eV of the edge and the valleys within 0.2 eV, the next band lies at least 0.61 eV higher at the same wavevector.", "HSE06 can misplace one valley against another by 0.1 eV. The assured values, the least that are left with any one moved that far, though none beyond 0.2 eV is moved towards the edge, are 0.21 mₑ for the density-of-states mass and 2.2 for the complexity factor. With such a move either way, of the farther valleys too, or with none, the conductivity mass is estimated at 0.060 to 0.10 mₑ in whichever direction is then lightest, and 0.24 to 0.53 in the heaviest.", "By our limits, HSE06 was made self-consistent on a thinned k-mesh here. In our tests such a mesh left light masses up to 7% off where the direct gap was under 0.8 eV.", "The least direct gap is only 0.20 eV. Light masses often go nearly as that gap, and then share HSE06's error in it. Their mean at 300 K can be well above the mass at the edge itself.", "Holes at 300 K, from the DFT code's levels in HSE06, with spin–orbit coupling. The sums are on a k-mesh of 21,600 points, which is filled where there are carriers. HSE06's levels were found at 2,138 distinct points, and give a gap of 0.12 eV. Of the holes, 56% lie in two valleys near k = (0.47, 0, −0.06) and 44% in two valleys near k = (0, 0.19, 0.5), 0.03 eV further from the gap.", "Over all their valleys, the conductivity mass is 0.14 mₑ along b, 0.25 at 24° from the normal to the ab plane and 0.33 at 24° from a, with a harmonic mean of 0.21. The density-of-states mass is 0.48 mₑ, and so the complexity factor is 3.4, which is that mass over the conductivity mass's harmonic mean in all three directions, both unrounded, to the power 3/2. Among the calculated states within 0.1 eV of the edge and the valleys within 0.2 eV, the next band lies at least 0.23 eV lower at the same wavevector.", "HSE06 can misplace one valley against another by 0.1 eV. The assured values, the least that are left with any one moved that far, though none beyond 0.2 eV is moved towards the edge, are 0.33 mₑ for the density-of-states mass and 2.2 for the complexity factor. With such a move either way, of the farther valleys too, or with none, the conductivity mass is estimated at 0.088 to 0.21 mₑ in whichever direction is then lightest, and 0.33 to 0.59 in the heaviest.", "These values aren't quite converged: between two k-meshes the masses differ by up to 7%, and the complexity factors by up to 6%.", "The remaining notes are on the crystal's structure and ground state.", "The crystal lies 66 meV per atom above another structure of this formula, a measured one (COD 9012064) in space group R-3m."], "on_the_method": {"known_error": "We have no test on so narrow a gap, and in our tests on 15 crystals without moments and with gaps over 1 eV, HSE06's electron masses were typically 10% from the measured ones, while holes' are less sure."}}, "run_times": {"this_property": ["HSE06 single point with band energies (10 atoms, 60 k-points, bands at 8 k-points): 5.8 min on 16 vCPUs (AMD EPYC).", "r²SCAN single point with band energies, 2 runs (10 atoms, 25 k-points, bands at 49 k-points): 16 to 17 s each on 4 vCPUs (AMD EPYC).", "r²SCAN+SOC single point with band energies, 82 runs (10 atoms, 25 k-points): from 12 s (bands at 2 k-points) to 2.1 min (bands at 22 k-points) on 32 vCPUs, summing to 73 min.", "HSE06+SOC single point with band energies, 306 runs (10 atoms, 24 k-points): from 5.3 min (bands at 1 k-point) to 20 min (bands at 8 k-points) on 32 vCPUs, summing to 64 h.", "Together these used 2102 vCPU-hours."]}}